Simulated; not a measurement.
{"formula": "AlSb", "space_group": "P6_3mc", "property": "infrared spectrum", "method": {"name": "r²SCAN+rVV10, from the harmonic vibrations at Γ and the Born charges, with the response to a field in r²SCAN", "program": "dft", "known_error": "In our tests of r²SCAN on 200 measured infrared and Raman lines of 41 crystals, half of the frequencies were within 1.6% and nine in ten within 7%, soft ones worst, but no intensity was compared with a measurement."}, "notes": ["By symmetry, the optical modes are 2E2, seen in Raman spectra alone; A1 + E1, seen in both Raman and infrared spectra; and 2B1, seen in neither.", "Only a few kinds of bond are examined in naming a mode's motion, so it may also stretch others.", "The lines are at their harmonic, transverse frequencies. Stability away from Γ wasn't calculated. Intensities are areas, averaged over directions and for a mole of the formula as it's written. A relative one has the largest as 100, and is null where symmetry forbids the line. Brackets give the direction of the field that is absorbed. Only the main shares of the kinetic energy are given.", "The values leave out spin–orbit coupling.", "The remaining notes are on the crystal's structure and ground state.", "The gap in r²SCAN+rVV10 is typically 20 to 30% too narrow, by our tests.", "With spin–orbit coupling a gap in r²SCAN+rVV10 is usually too narrow, so it needn't be nearer the real one than the gap without."], "values": {"infrared_active_lines": 2, "strongest_line_cm-1": 316, "its_intensity_km_per_mol": 280, "total_intensity_km_per_mol": 443, "highest_polar_longitudinal_frequency_cm-1": 337, "lines": [{"frequency_cm-1": 49, "symmetry": "E2", "relative_intensity": null, "raman_active": true, "kinetic_energy": "Sb 83%, Al 17%"}, {"frequency_cm-1": 154, "symmetry": "B1", "relative_intensity": null, "raman_active": false, "kinetic_energy": "Sb 99%"}, {"frequency_cm-1": 306, "symmetry": "E2", "relative_intensity": null, "raman_active": true, "kinetic_energy": "Al 83%, Sb 17%", "motion": "stretches Al–Sb"}, {"frequency_cm-1": 316, "symmetry": "A1 (∥ c)", "relative_intensity": 58, "raman_active": true, "kinetic_energy": "Al 82%, Sb 18%", "motion": "stretches Al–Sb"}, {"frequency_cm-1": 316, "symmetry": "E1 (⊥ c)", "relative_intensity": 100, "raman_active": true, "kinetic_energy": "Al 82%, Sb 18%", "motion": "stretches Al–Sb"}, {"frequency_cm-1": 328, "symmetry": "B1", "relative_intensity": null, "raman_active": false, "kinetic_energy": "Al 99%", "motion": "stretches Al–Sb"}]}, "measured": ["Measured on AlSb (zincblende, F-43m): zone-centre LO phonon 340 cm⁻¹.", "Measured on AlSb (F-43m): zone-centre LO phonon 340 cm⁻¹ (300 K).", "Measured on AlSb (F-43m): zone-centre LO phonon 42.1 meV (single crystal, 300 K, p-type, infrared reflectivity)."], "structure": {"cell": {"a": 4.339, "c": 7.156}, "sites": [["Al", "2b", "1/3", "2/3", 0], ["Sb", "2b", "1/3", "2/3", 0.3736]], "relaxed_in": "r²SCAN+rVV10", "starting_structure": "a calculated one from the Materials Project"}, "ground_state": {"method": "r²SCAN+rVV10", "program": "dft", "energy_above_hull_meV_per_atom": 7, "magnetic_order": "none"}, "notes_on_the_results": {"notes": ["The Born charges, as means over directions and each element's atoms, are 1.83 for Al and −1.83 for Sb.", "The remaining notes are on the crystal's structure and ground state.", "The crystal lies 7 meV per atom above another structure of this formula, a measured one (COD 9008832) in space group F-43m."]}, "run_times": {"this_property": ["r²SCAN+rVV10 finite-difference Γ-point phonons with their ground state (4 atoms, 245 k-points): 13 s on 16 vCPUs (AMD EPYC).", "r²SCAN DFPT permittivity and Born charges with their ground state (4 atoms, 245 k-points, 600-point k-mesh for the density and further k-points of its own for the field's response): 35 s on 4 vCPUs (AMD EPYC).", "Together these used 5.8 vCPU-minutes."]}}